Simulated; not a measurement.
{"formula": "Ca4Mg3FeSi8O24", "space_group": "P1", "property": "magnetic ground state among collinear orders", "method": {"name": "r²SCAN+U (U = 2.5 eV on Fe)", "program": "dft", "known_error": "On oxides and halides with a U in our tests, it told rightly whether a magnet has a net moment or is an antiferromagnet in 158 of 184, missed measured ordered moments by 0.3 μB on average, and gave an order to 10 of 11 that really have none. Its competing phases and elements may have used one too. Put on one zero, their energies agreed within 0.13 meV per atom in nine of ten, but about one magnetic run in fifty ended in another state."}, "notes": ["The moments are spins alone, and a site's is that within a sphere whose radius is about 0.4 of its atom's shortest bond.", "A label such as O20 counts that element's sites, in the structure's order.", "In our tests on oxides, the gap in r²SCAN with a U missed measured ones by 0.5 eV on average, and was about as often too wide as too narrow."], "caution": "Some of these results are doubtful; see the notes after them.", "structure": {"cell": {"a": 5.262, "b": 6.609, "c": 13.271, "alpha": 90.67, "beta": 101.31, "gamma": 101.54}, "sites": [["Ca", "1a", 0, 0, 0], ["Ca", "1a", 0.1991, 0.3969, 0.7018], ["Ca", "1a", 0.4931, 0.9942, 0.5006], ["Ca", "1a", 0.7003, 0.3942, 0.1991], ["Mg", "1a", 0.3057, 0.6054, 0.3041], ["Mg", "1a", 0.3957, 0.7893, 0.8969], ["Mg", "1a", 0.8039, 0.6058, 0.8061], ["Fe", "1a", 0.8954, 0.7893, 0.3967], ["Si", "1a", 0.0589, 0.5053, 0.0408], ["Si", "1a", 0.1409, 0.8908, 0.6637], ["Si", "1a", 0.2375, 0.0771, 0.2523], ["Si", "1a", 0.4658, 0.3181, 0.9474], ["Si", "1a", 0.5558, 0.5023, 0.5421], ["Si", "1a", 0.6418, 0.8888, 0.1587], ["Si", "1a", 0.7332, 0.0778, 0.7551], ["Si", "1a", 0.9647, 0.3175, 0.4483], ["O", "1a", 0.0595, 0.6703, 0.9532], ["O", "1a", 0.0836, 0.585, 0.1565], ["O", "1a", 0.1179, 0.8053, 0.5492], ["O", "1a", 0.1407, 0.7263, 0.7515], ["O", "1a", 0.2405, 0.9024, 0.3348], ["O", "1a", 0.2668, 0.3268, 0.5185], ["O", "1a", 0.288, 0.3658, 0.0347], ["O", "1a", 0.3357, 0.0861, 0.9069], ["O", "1a", 0.3648, 0.3095, 0.293], ["O", "1a", 0.4153, 0.031, 0.1649], ["O", "1a", 0.4285, 0.0674, 0.6865], ["O", "1a", 0.4715, 0.4941, 0.8652], ["O", "1a", 0.5476, 0.6654, 0.4538], ["O", "1a", 0.5857, 0.5822, 0.658], ["O", "1a", 0.6164, 0.8106, 0.0429], ["O", "1a", 0.6354, 0.72, 0.2443], ["O", "1a", 0.7277, 0.9008, 0.8368], ["O", "1a", 0.7703, 0.3295, 0.0168], ["O", "1a", 0.7841, 0.3634, 0.5342], ["O", "1a", 0.8353, 0.0849, 0.4076], ["O", "1a", 0.8652, 0.3095, 0.7959], ["O", "1a", 0.9105, 0.0299, 0.6677], ["O", "1a", 0.9316, 0.0628, 0.184], ["O", "1a", 0.9707, 0.4906, 0.3643]], "relaxed_in": "r²SCAN+U (U = 2.5 eV on Fe)", "starting_structure": "a calculated one from the Materials Project"}, "values": {"magnetic_order": "ferromagnetic", "kind_of_order_is_decided_in_this_method": false, "net_moment_μB_per_formula_unit": 4.0, "magnetisation_T": 0.11, "site_moments_μB": {"Fe": 3.45, "O20": 0.04}, "list_of_orders": [{"order": "spins opposed in none of the Fe–Fe pairs at 5.26 Å, all at 6.61 Å and all at 13.27 Å", "energy_meV_per_magnetic_atom": -0.5}, {"order": "spins opposed in none of the Fe–Fe pairs at 5.26 Å, all at 6.61 Å and none at 13.27 Å", "energy_meV_per_magnetic_atom": -0.5}, {"order": "spins opposed in all of the Fe–Fe pairs at 5.26 Å, all at 6.61 Å and all at 13.27 Å", "energy_meV_per_magnetic_atom": -0.5}, {"order": "spins opposed in all of the Fe–Fe pairs at 5.26 Å, all at 6.61 Å and none at 13.27 Å", "energy_meV_per_magnetic_atom": -0.5}, {"order": "parallel spins", "energy_meV_per_magnetic_atom": 0}]}, "ground_state": {"method": "r²SCAN+U", "program": "dft", "energy_above_hull_meV_per_atom": 0}, "notes_on_the_results": {"notes": ["By their coarse meshes of k-points, the list's energies can be several meV off.", "The lowest orders that were compared lie within 1 meV per magnetic atom of each other, so in this method the crystal would order only below about 10 K, if at all, unless other pairs of spins couple more strongly.", "The magnetic order is undecided, since the lowest states are too close to rank with confidence. One of them has opposed spins and no net moment, and the values are for another.", "No state is clearly lower than this one, of those found from nine collinear starts. The list's distances and energies, per Fe, are from rougher runs with fewer k-points, on the structure relaxed from parallel spins. With the full k-points, and relaxed only where that promised a gain, the best other state lies 0.5 meV per Fe lower. That is so slight that parallel spins are shown by convention. The list leaves out further states, from 0.0 up.", "The electrons with a U may settle in several states, and this is the lowest that a search found in this cell."]}}